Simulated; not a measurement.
{"formula": "C3H8INO2", "space_group": "P2_1/c", "property": "electric field gradients and quadrupole couplings", "method": {"name": "r²SCAN+rVV10", "program": "dft", "known_error": "In our tests on 74 crystals, 83 quadrupole couplings of various elements lay typically 10% from the measured ones, and within 25% four times in five, though small ones can be far off."}, "notes": ["The gradients are for atoms at rest. Vzz is the tensor's principal value of largest size. A coupling is the size of eQVzz/h, for the isotope's tabulated quadrupole moment Q (Stone, IAEA, INDC(NDS)-0833, 2021). A site's number counts its element's sites in the structure's order.", "Spin–orbit coupling is left out, which can move the gradients at and beside I. In our tests it moved some heavy elements' by next to nothing, and Bi's in Bi₂Se₃ by over half.", "Our tests had no ²H, and no ¹⁴N in a molecule. Where water or a CH₃, NH₃ or NH₄ group turns, a measured coupling is an average, and can be far smaller.", "The remaining notes are on the crystal's structure and ground state.", "In a crystal of molecules, the gap in r²SCAN+rVV10 was typically 35 to 45% narrower than by G₀W₀ in our tests.", "With spin–orbit coupling a gap in r²SCAN+rVV10 is usually too narrow, so it needn't be nearer the real one than the gap without."], "caution": "Some of these results are doubtful; see the notes after them.", "structure": {"cell": {"a": 7.706, "b": 5.696, "c": 16.501, "beta": 108.71}, "sites": [["C", "4e", 0.0691, 0.1841, 0.3679], ["C", "4e", 0.1712, 0.5869, 0.4253], ["C", "4e", 0.2272, 0.1444, 0.8948], ["H", "4e", 0.0541, 0.6634, 0.3762], ["H", "4e", 0.1133, 0.5484, 0.0903], ["H", "4e", 0.1344, 0.5558, 0.4827], ["H", "4e", 0.1876, 0.0587, 0.767], ["H", "4e", 0.2851, 0.7109, 0.4407], ["H", "4e", 0.3378, 0.2267, 0.9462], ["H", "4e", 0.3524, 0.2615, 0.8072], ["H", "4e", 0.3927, -0.0203, 0.8335], ["O", "4e", 0.0022, 0.6498, 0.0707], ["O", "4e", 0.0172, 0.0932, 0.2974], ["N", "4e", 0.2937, 0.11, 0.8206], ["I", "4e", 0.4148, 0.114, 0.6306]], "relaxed_in": "r²SCAN+rVV10", "starting_structure": "a measured one from the Crystallography Open Database"}, "values": {"sites": {"C1": {"Vzz_1e21_V_per_m2": 3.8, "asymmetry": 0.79}, "C2": {"Vzz_1e21_V_per_m2": 1.6, "asymmetry": 0.19}, "C3": {"Vzz_1e21_V_per_m2": 3.45, "asymmetry": 0.35}, "H1": {"Vzz_1e21_V_per_m2": 2.75, "asymmetry": 0.05, "isotope": "2H", "quadrupole_coupling_size_MHz": 0.19, "highest_NQR_line_MHz": 0.145}, "H2": {"Vzz_1e21_V_per_m2": 3.03, "asymmetry": 0.11, "isotope": "2H", "quadrupole_coupling_size_MHz": 0.209, "highest_NQR_line_MHz": 0.162}, "H3": {"Vzz_1e21_V_per_m2": 2.81, "asymmetry": 0.03, "isotope": "2H", "quadrupole_coupling_size_MHz": 0.194, "highest_NQR_line_MHz": 0.147}, "H4": {"Vzz_1e21_V_per_m2": 2.61, "asymmetry": 0.04, "isotope": "2H", "quadrupole_coupling_size_MHz": 0.181, "highest_NQR_line_MHz": 0.137}, "H5": {"Vzz_1e21_V_per_m2": 2.73, "asymmetry": 0.05, "isotope": "2H", "quadrupole_coupling_size_MHz": 0.189, "highest_NQR_line_MHz": 0.144}, "H6": {"Vzz_1e21_V_per_m2": 2.52, "asymmetry": 0.05, "isotope": "2H", "quadrupole_coupling_size_MHz": 0.174, "highest_NQR_line_MHz": 0.133}, "H7": {"Vzz_1e21_V_per_m2": 2.91, "asymmetry": 0.03, "isotope": "2H", "quadrupole_coupling_size_MHz": 0.201, "highest_NQR_line_MHz": 0.152}, "H8": {"Vzz_1e21_V_per_m2": 2.73, "asymmetry": 0.03, "isotope": "2H", "quadrupole_coupling_size_MHz": 0.189, "highest_NQR_line_MHz": 0.143}, "O1": {"Vzz_1e21_V_per_m2": 13.2, "asymmetry": 0.28, "isotope": "17O", "quadrupole_coupling_size_MHz": 8.15, "highest_NQR_line_MHz": 2.41}, "O2": {"Vzz_1e21_V_per_m2": -14.0, "asymmetry": 0.16, "isotope": "17O", "quadrupole_coupling_size_MHz": 8.69, "highest_NQR_line_MHz": 2.59}, "N": {"Vzz_1e21_V_per_m2": 2.16, "asymmetry": 0.29, "isotope": "14N", "quadrupole_coupling_size_MHz": 1.07, "highest_NQR_line_MHz": 0.88}, "I": {"Vzz_1e21_V_per_m2": -8.46, "asymmetry": 0.95, "Vzz_axis": "at 87° to the line to its nearest atom, an H", "isotope": "127I", "quadrupole_coupling_size_MHz": 141, "highest_NQR_line_MHz": 37.5}}}, "ground_state": {"method": "r²SCAN+rVV10", "program": "dft", "energy_above_hull_meV_per_atom": 115, "magnetic_order": "none"}, "notes_on_the_results": {"notes": ["By Löwdin's projections, I's p orbital along the axis of Vzz holds 1.94 electrons, and the two across it 1.87 each on average. These counts move charge from anions to cations, so they compare only between sites with like neighbours, and to about 0.03 electron. In our tests an imbalance of under 0.2 electron followed the gradient poorly.", "Where the asymmetry is near 1, Vzz's sign and axis say little."]}, "run_times": {"this_property": ["r²SCAN+rVV10 single point with electric field gradients (60 atoms, 60 k-points): 26 s on 16 vCPUs (Intel Xeon).", "r²SCAN+rVV10 single point (60 atoms, 60 k-points): 24 s on 16 vCPUs (AMD EPYC).", "Together these used 13 vCPU-minutes."]}}